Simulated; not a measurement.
{"formula": "BaSrCaWO6", "space_group": "Cm", "property": "infrared spectrum", "method": {"name": "r²SCAN, from the harmonic vibrations at Γ and the Born charges", "program": "dft", "known_error": "In our tests of r²SCAN on 200 measured infrared and Raman lines of 41 crystals, half of the frequencies were within 1.6% and nine in ten within 7%, soft ones worst, but no intensity was compared with a measurement."}, "notes": ["By symmetry, the optical modes are 16A′ + 11A″, seen in both Raman and infrared spectra.", "Only a few kinds of bond are examined in naming a mode's motion, so it may also stretch others.", "The lines are at their harmonic, transverse frequencies, and a negative one is imaginary. Stability away from Γ wasn't calculated. Intensities are areas, averaged over directions and for a mole of the formula as it's written. A relative one has the largest as 100. Brackets give the direction of the field that is absorbed. Only the main shares of the kinetic energy are given.", "The values leave out spin–orbit coupling.", "The remaining notes are on the crystal's structure and ground state.", "In a wide-gap oxide of Ti, V, Nb, Ta, Mo or W, the gap in r²SCAN is typically 0 to 15% below the measured edge of absorption, by our tests."], "caution": "Some of these results are doubtful; see the notes after them.", "values": {"infrared_active_lines": 27, "strongest_line_cm-1": 567, "its_intensity_km_per_mol": 1319, "total_intensity_km_per_mol": 10268, "highest_polar_longitudinal_frequency_cm-1": 825, "lines": [{"frequency_cm-1": -7, "symmetry": "A″ (∥ b)", "relative_intensity": 10, "raman_active": true, "kinetic_energy": "O 69%, Sr 28%", "motion": "turns WO₆ groups"}, {"frequency_cm-1": 89, "symmetry": "A″ (∥ b)", "relative_intensity": 0, "raman_active": true, "kinetic_energy": "O 96%", "motion": "turns WO₆ groups"}, {"frequency_cm-1": 113, "symmetry": "A″ (∥ b)", "relative_intensity": 20, "raman_active": true, "kinetic_energy": "Ba 51%, O 27%, W 17%"}, {"frequency_cm-1": 116, "symmetry": "A′ (⊥ b)", "relative_intensity": 1, "raman_active": true, "kinetic_energy": "Ba 65%, Sr 28%"}, {"frequency_cm-1": 121, "symmetry": "A′ (⊥ b)", "relative_intensity": 24, "raman_active": true, "kinetic_energy": "Sr 54%, W 19%, O 16%"}, {"frequency_cm-1": 122, "symmetry": "A″ (∥ b)", "relative_intensity": 1, "raman_active": true, "kinetic_energy": "Sr 47%, O 33%, Ba 19%"}, {"frequency_cm-1": 126, "symmetry": "A′ (⊥ b)", "relative_intensity": 1, "raman_active": true, "kinetic_energy": "Ba 58%, Sr 34%"}, {"frequency_cm-1": 141, "symmetry": "A′ (⊥ b)", "relative_intensity": 15, "raman_active": true, "kinetic_energy": "Sr 49%, W 25%"}, {"frequency_cm-1": 203, "symmetry": "A′ (⊥ b)", "relative_intensity": 0, "raman_active": true, "kinetic_energy": "O 96%", "motion": "turns WO₆ groups"}, {"frequency_cm-1": 204, "symmetry": "A″ (∥ b)", "relative_intensity": 2, "raman_active": true, "kinetic_energy": "O 91%", "motion": "bends WO₆ groups"}, {"frequency_cm-1": 217, "symmetry": "A″ (∥ b)", "relative_intensity": 18, "raman_active": true, "kinetic_energy": "O 91%", "motion": "bends WO₆ groups"}, {"frequency_cm-1": 241, "symmetry": "A′ (⊥ b)", "relative_intensity": 72, "raman_active": true, "kinetic_energy": "O 47%, Ca 47%"}, {"frequency_cm-1": 263, "symmetry": "A′ (⊥ b)", "relative_intensity": 80, "raman_active": true, "kinetic_energy": "Ca 59%, O 31%"}, {"frequency_cm-1": 265, "symmetry": "A″ (∥ b)", "relative_intensity": 85, "raman_active": true, "kinetic_energy": "O 60%, Ca 32%", "motion": "bends WO₆ groups"}, {"frequency_cm-1": 281, "symmetry": "A′ (⊥ b)", "relative_intensity": 10, "raman_active": true, "kinetic_energy": "O 79%", "motion": "bends WO₆ groups"}, {"frequency_cm-1": 299, "symmetry": "A″ (∥ b)", "relative_intensity": 14, "raman_active": true, "kinetic_energy": "Ca 48%, W 34%, O 19%"}, {"frequency_cm-1": 313, "symmetry": "A′ (⊥ b)", "relative_intensity": 53, "raman_active": true, "kinetic_energy": "O 36%, Ca 34%, W 29%"}, {"frequency_cm-1": 324, "symmetry": "A′ (⊥ b)", "relative_intensity": 60, "raman_active": true, "kinetic_energy": "O 47%, Ca 27%, W 25%", "motion": "bends WO₆ groups"}, {"frequency_cm-1": 414, "symmetry": "A″ (∥ b)", "relative_intensity": 0, "raman_active": true, "kinetic_energy": "O 100%", "motion": "bends WO₆ groups"}, {"frequency_cm-1": 426, "symmetry": "A′ (⊥ b)", "relative_intensity": 0, "raman_active": true, "kinetic_energy": "O 99%", "motion": "bends WO₆ groups"}, {"frequency_cm-1": 435, "symmetry": "A′ (⊥ b)", "relative_intensity": 0, "raman_active": true, "kinetic_energy": "O 100%", "motion": "bends WO₆ groups"}, {"frequency_cm-1": 566, "symmetry": "A′ (⊥ b)", "relative_intensity": 89, "raman_active": true, "kinetic_energy": "O 97%", "motion": "stretches W–O antisymmetrically"}, {"frequency_cm-1": 567, "symmetry": "A″ (∥ b)", "relative_intensity": 100, "raman_active": true, "kinetic_energy": "O 97%", "motion": "stretches W–O antisymmetrically"}, {"frequency_cm-1": 586, "symmetry": "A′ (⊥ b)", "relative_intensity": 91, "raman_active": true, "kinetic_energy": "O 97%", "motion": "stretches W–O antisymmetrically"}, {"frequency_cm-1": 588, "symmetry": "A″ (∥ b)", "relative_intensity": 8, "raman_active": true, "kinetic_energy": "O 100%", "motion": "stretches W–O antisymmetrically"}, {"frequency_cm-1": 594, "symmetry": "A′ (⊥ b)", "relative_intensity": 20, "raman_active": true, "kinetic_energy": "O 99%", "motion": "stretches W–O antisymmetrically"}, {"frequency_cm-1": 824, "symmetry": "A′ (⊥ b)", "relative_intensity": 0, "raman_active": true, "kinetic_energy": "O 100%", "motion": "stretches W–O symmetrically"}]}, "structure": {"cell": {"a": 10.121, "b": 5.87, "c": 5.92, "beta": 125.15}, "sites": [["Ba", "2a", 0, 0, 0], ["Sr", "2a", 0.4975, 0, 0.4826], ["Ca", "2a", 0.2501, 0, 0.747], ["W", "2a", 0.7487, 0, 0.2472], ["O", "2a", 0.5236, 0, 0.9388], ["O", "2a", 0.976, 0, 0.5315], ["O", "4b", 0.2093, 0.2769, 0.4419], ["O", "4b", 0.2861, 0.2605, 0.0681]], "relaxed_in": "r²SCAN", "starting_structure": "a calculated one from the Materials Project"}, "ground_state": {"method": "r²SCAN", "program": "dft", "energy_above_hull_meV_per_atom": 14, "magnetic_order": "none"}, "notes_on_the_results": {"notes": ["The second strongest line, at 586 cm⁻¹, is 91% as strong as the strongest, so a small error could make them change places.", "The Born charges, as means over directions and each element's atoms, are 2.71 for Ba, 2.54 for Sr, 3.05 for Ca, 6.99 for W and −2.55 for O. A line's dipole needn't follow from the mean Born charges, since their principal values run from −4.17 to −1.61 for O.", "The lowest vibration at Γ, at 7i cm⁻¹, is too near zero to tell whether the crystal would distort."]}, "run_times": {"this_property": ["r²SCAN DFPT Γ-point phonons, permittivity and Born charges with their ground state (10 atoms, 4×4×4 k-mesh, further k-points of its own for the field's response): 38 s on 16 vCPUs (Intel Xeon)."]}}